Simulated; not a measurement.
{"formula": "Hf2TiCu", "space_group": "P4/mmm", "property": "electric field gradients and quadrupole couplings", "method": {"name": "r²SCAN", "program": "dft", "known_error": "In our tests on 74 crystals, 83 quadrupole couplings of various elements lay typically 10% from the measured ones, and within 25% four times in five, though small ones can be far off."}, "notes": ["The gradients are for atoms at rest. Vzz is the tensor's principal value of largest size. A coupling is the size of eQVzz/h, for the isotope's tabulated quadrupole moment Q (Stone, IAEA, INDC(NDS)-0833, 2021).", "Spin–orbit coupling is left out, which can move the gradients at and beside Hf. In our tests it moved some heavy elements' by next to nothing, and Bi's in Bi₂Se₃ by over half."], "caution": "Some of these results are doubtful; see the notes after them.", "values": {"sites": {"Hf": {"Vzz_1e21_V_per_m2": -2.08, "asymmetry": 0.0, "isotope": "177Hf", "quadrupole_coupling_size_MHz": 170, "highest_NQR_line_MHz": 36.3}, "Ti": {"Vzz_1e21_V_per_m2": -0.62, "asymmetry": 0.0, "isotope": "49Ti", "quadrupole_coupling_size_MHz": 3.7, "highest_NQR_line_MHz": 0.793}, "Cu": {"Vzz_1e21_V_per_m2": -2.66, "asymmetry": 0.0, "Vzz_axis": "along c", "isotope": "63Cu", "quadrupole_coupling_size_MHz": 14.1, "highest_NQR_line_MHz": 7.06}}}, "structure": {"cell": {"a": 3.077, "c": 7.685}, "sites": [["Hf", "2g", 0, 0, 0.2672], ["Ti", "1c", 0.5, 0.5, 0], ["Cu", "1d", 0.5, 0.5, 0.5]], "relaxed_in": "r²SCAN", "starting_structure": "a calculated one from the Alexandria database"}, "ground_state": {"method": "r²SCAN", "program": "dft", "energy_above_hull_meV_per_atom": 58, "magnetic_order": "none"}, "notes_on_the_results": {"notes": ["By Löwdin's projections, Cu's d orbitals hold 9.66 electrons, and dxy + dx²−y² − (dxz + dyz)/2 − dz² is 0.00, with z along the axis of Vzz. These counts move charge from anions to cations, so they compare only between sites with like neighbours, and to about 0.03 electron. A positive imbalance makes Vzz more positive, but uneven p orbitals, which aren't counted, often outweigh it.", "At Hf and Ti, a coarser mesh of k-points may change the gradient by up to a quarter, or by 0.04 × 10²¹ V/m² where it is small."]}, "run_times": {"this_property": ["r²SCAN single point with electric field gradients (4 atoms, 13,520 k-points): 24 s on 16 vCPUs (AMD EPYC).", "r²SCAN single point with electric field gradients (4 atoms, 5,408 k-points): 22 s on 4 vCPUs (AMD EPYC).", "r²SCAN single point (4 atoms, 2,700 k-points): 16 s on 4 vCPUs (AMD EPYC).", "Together these used 8.9 vCPU-minutes."]}}